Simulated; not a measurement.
{"formula": "Ca3Pa2ZrN6", "space_group": "C2/m", "property": "orbital make-up of the electronic states", "method": {"name": "r²SCAN, with Löwdin's projections of the states", "program": "our DFT code", "known_error": "In our tests on 61 crystals, our DFT code and VASP agreed within 0.05 eV on a centre and 1 point on a share nine times in ten, but another choice of orbitals often changes a share by 10 to 60% of itself, and typically moves a centre by 0.1 eV, or by 0.3 for an early metal's d and 0.7 for a metal's p."}, "notes": ["Our DFT code projects the states on free atoms' orbitals, made orthogonal by Löwdin's method, and our own script averages over energy, so counts and shares are approximate.", "A shell's centre is the mean energy of the middle 80% of its filled states, over all its element's atoms, and its marks are the means around their 10% and 90% points. Its count includes its share of the bonds, so a formally empty shell has one too.", "What a shell has below the lowest energy that is counted, as in the 2s bands of N, O and F, is left out, so its count can be short.", "Energies are from the Fermi level, and states are counted down to −12 eV. A shell may have gaps between its marks, so its centre is a mean and needn't be a level. Weight in a distant band can pull a mark far out, and the centre too.", "In reality the 5f states of Pa are much changed by spin–orbit coupling and by correlation, which are left out, so their figures are only a rough guide.", "Densities of states are of both spins, and are converged to about 5%, except beside narrow peaks and in dips. Those at the Fermi level are averaged over about 0.1 eV, so beside a steep edge they take in its tail.", "The rest of the states lies in shells that aren't named, such as most elements' outer s, or in no orbital, as between the atoms. Most metals' empty p shells aren't projected on, so their neighbours' counts and shares take in part of that weight.", "The empty d shell of Ca is projected on for the shares, and not for the counts.", "The d shells of Ca and Pa are wide enough to take in part of the neighbours' states, so their weight in the filled states and at the Fermi level can be too high.", "The remaining notes are on the crystal's structure and ground state.", "Few compounds of Pa have been made, so a missing competing phase is likelier than usual.", "DFT can miss strong correlation in the 5f bands of protactinium, so the real states at the Fermi level may be quite different."], "structure": {"cell": {"a": 5.993, "b": 10.382, "c": 5.99, "beta": 109.38}, "sites": [["Ca", "2a", 0, 0, 0], ["Ca", "4g", 0, 0.3362, 0], ["Pa", "4h", 0, 0.1668, 0.5], ["Zr", "2d", 0, 0.5, 0.5], ["N", "4i", 0.2414, 0, 0.7173], ["N", "8j", 0.2375, 0.3344, 0.7157]], "relaxed_in": "r²SCAN", "starting_structure": "a calculated one from the Alexandria database"}, "values": {"filled_shells": {"Pa 6d": {"electrons_per_atom": 2.0, "centre_eV": -4.36, "lower_mark_eV": -5.6, "upper_mark_eV": -1.7}, "Pa 5f": {"electrons_per_atom": 1.6, "centre_eV": -2.83, "lower_mark_eV": -4.6, "upper_mark_eV": -0.1}, "Zr 4d": {"electrons_per_atom": 2.2, "centre_eV": -3.62, "lower_mark_eV": -5.2, "upper_mark_eV": -0.2}, "N 2p": {"electrons_per_atom": 4.2, "centre_eV": -3.84, "lower_mark_eV": -5.2, "upper_mark_eV": -2.7}}, "states_at_the_fermi_level_per_eV_per_atom": 0.49, "mean_states_per_eV_per_atom_in_ranges_from_the_fermi_level": {"−1.5 to 0 eV": 0.11, "−0.3 to 0 eV": 0.4, "0 to 0.3 eV": 0.56, "0 to 1.5 eV": 1.01}, "shares_at_the_fermi_level_percent": {"Pa 5f": 46, "Ca 3d": 18, "Zr 4d": 18, "Pa 6d": 10, "N 2p": 5, "the rest": 2}, "states_at_the_fermi_level_per_eV_per_atom_of_its_element": {"Ca 3d": 0.36, "Pa 6d": 0.29, "Pa 5f": 1.37, "Zr 4d": 1.07, "N 2p": 0.053}}, "ground_state": {"method": "r²SCAN", "program": "our DFT code", "energy_above_hull_meV_per_atom": 40, "magnetic_order": "none"}, "notes_on_the_results": {"notes": ["Within 1.5 eV of the Fermi level the density of states, per eV and atom and averaged over about 0.1 eV, is highest (2.00) at +1.30 eV. Unaveraged, it is under 0.002, as in a gap or a very light band, from about −2.23 to −0.68 eV."]}, "run_times": {"this_property": ["Our DFT code, r²SCAN single point with density of states, 2 runs (12 atoms, 7×7×7 k-mesh, 2,028-point k-mesh for the density of states): 52 to 81 s each on 16 vCPUs (Intel Xeon).", "Of these, the runs added for the analysis of the shells (methods run: r²SCAN) used 22 vCPU-minutes.", "Of these, the runs added for the analysis of the Fermi level (methods run: r²SCAN) used 14 vCPU-minutes.", "A calculation may also rest on runs that weren't added for it."]}}